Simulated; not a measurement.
{"formula": "Ca3AlN3", "space_group": "P2_1/c", "property": "point defect", "of": {"defect": "interstitial H"}, "method": {"name": "r²SCAN supercell at one k-point, searched from several starting structures in PBEsol, corrected for its size, and set against HSE06's band edges", "program": "VASP 6.6.1, with our DFT code for the band edges and the permittivity, and pydefect 0.10.1 for the correction", "known_error": "Hydrogen's levels were 0.07 eV from measured ones on average in eight semiconductors, though in wide gaps it came out deep where a shallow state is also seen; formation energies were 0.5 eV off for Schottky and Frenkel pairs, nearly all in halides, and a like calculation of neutral oxygen vacancies was 0.8 eV off."}, "notes": ["Charges from +1 to −1 were calculated, in a supercell of 112 atoms whose images lie 12.2 Å apart. There, at one mean-value k-point, away from Γ, VASP relaxed eleven defect structures with PBEsol, and then, with r²SCAN, the best at each charge that the defect held. A relaxation stops, often at its first step in the second functional, once it is predicted to gain under 4 meV more in the first or 8 meV in the second, and that gain is counted. One that runs out of steps may have up to 50 meV left. The size correction (after Kumagai and Oba) uses a static permittivity of 15 to 22 by axis.", "Only its likeliest places were calculated, so a lower one may have been missed. Only the nearest neighbours are listed, so longer bonds may be left out. HSE06 often makes so wide a gap too narrow, by a few tenths of an eV or, in the widest, by over 2 eV, so levels may lie further from one edge or both than is given, and one just inside the true gap may be missed. The edges' error also passes into the formation energies of charged states, and of those with a shallow or localised carrier.", "The remaining notes are on the crystal's structure and ground state.", "The gap in r²SCAN is typically 20 to 30% too narrow, by our tests."], "caution": "Some of these results are doubtful; see the notes after them.", "values": {"host_band_gap_eV": 3.64, "stable_charges": [1, -1], "further_charges_may_be_stable": true, "transition_levels": [{"charges": "+1/-1", "above_valence_band_eV": 2.43, "below_conduction_band_eV": 1.21}], "formation_energy_with_fermi_level_at_valence_band_top_eV": {"+1": -0.98, "-1": 3.88}, "formation_energy_with_fermi_level_in_mid_gap_eV": 0.84, "growth_for_these_energies": {"favours_the_defect": "most", "chemical_potentials_from_elements_at_0_K_eV": {"H": -0.87}, "in_equilibrium_with": ["N₂ gas at 1000 K and 1 bar", "solid Ca₃Al₂N₄ from the Materials Project", "solid Ca₂NH from the Materials Project"]}}, "structure": {"cell": {"a": 6.854, "b": 6.099, "c": 9.761, "beta": 93.83}, "sites": [["Ca", "4e", 0.076, 0.1419, 0.1495], ["Ca", "4e", 0.3529, 0.7175, 0.8047], ["Ca", "4e", 0.3729, 0.2069, 0.9238], ["Al", "4e", 0.1601, 0.5904, 0.0601], ["N", "4e", 0.1033, 0.0389, 0.3823], ["N", "4e", 0.2585, 0.6242, 0.5288], ["N", "4e", 0.3397, 0.0685, 0.6762]], "relaxed_in": "r²SCAN", "starting_structure": "a calculated one from the Materials Project"}, "ground_state": {"method": "r²SCAN", "program": "our DFT code", "energy_above_hull_meV_per_atom": 0, "magnetic_order": "none"}, "notes_on_the_results": {"notes": ["Aligned by the mean electrostatic potential, HSE06's valence-band top lies 0.52 eV below r²SCAN's, and its conduction-band bottom 0.01 eV above r²SCAN's, whose gap is 3.10 eV with the supercell's settings. Unless it is said below, a deep level stays put while those edges move, so its depth changes by that edge's shift.", "The level (+1/−1) is where those two charges cross, but the charge 0 may be stable between them, since the search for a trapped electron found only one that has at most a quarter of its orbital on any one atom, and whose depth this method can't give. Such a carrier can still be a small polaron that one atom shares with its neighbours. By r²SCAN or r²SCAN+rVV10, with the self-interaction taken out, most that we examined had over two thirds of their orbital on seven atoms. The charge of −1 may not be stable at all, since the state at a charge of 0 may lie lower.", "At a charge of +1, it has 1 N at 1.01 Å. At a charge of −1, it has 1 Al at 1.78 Å and 3 Ca at 2.06 to 2.12 Å.", "From H₂ gas at 1000 K and 1 bar, whatever else that would form, H⁺ costs −1.15 eV with the Fermi level at the valence-band top.", "These further numbers aren't settled. A state at a charge of 0 isn't counted, since a carrier might trap itself more deeply. If it is counted, then by r²SCAN's own states, at +1, 0 and −1, the metastable (+1/0) lies 0.33 eV below the conduction-band bottom. At a charge of 0 the search for a trapped electron found one that is bound by 0.57 eV, but only 16% of it lies on its leading atom. The distortion that traps the electron costs 0.74 eV, so that its light would peak at 2.33 eV.", "H₂ and N₂ are taken as no richer than at 1000 K and 1 bar, and all else is at 0 K. With the Fermi level less than 0.98 eV above the valence-band top its energy is below zero, so it would form until it had pushed the Fermi level back."]}, "run_times": {"this_property": ["Our DFT code, r²SCAN single point (28 atoms, 24 k-points): 16 s on 4 vCPUs (AMD EPYC).", "Our DFT code, HSE06 single point with band energies (28 atoms, 18 k-points, bands at 6 k-points): 2.1 min on 16 vCPUs (AMD EPYC).", "Our DFT code, r²SCAN single point with band energies (28 atoms, 48 k-points, bands at 4 k-points): 11 s on 16 vCPUs (AMD EPYC).", "Our DFT code, r²SCAN DFPT Γ-point phonons, permittivity and Born charges with their ground state (28 atoms, 24 k-points, further k-points of its own for the field's response): 81 s on 16 vCPUs (AMD EPYC).", "pydefect, finite-size charge corrections, 19 runs: 2 to 5 s each on 4 vCPUs, summing to 58 s.", "Its runs, timed or not, include those on the perfect crystal, and any on an element, but not those behind its hull of competing phases."]}}